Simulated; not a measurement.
{"formula": "Na3U2PuS6", "space_group": "C2/m", "property": "magnetic ground state among collinear orders", "method": {"name": "r²SCAN", "program": "dft", "known_error": "On compounds of Ce, Yb and the actinides in our tests, it told rightly whether a magnet has a net moment or is an antiferromagnet in 29 of 41, and gave moments to 30 of 43 that have no magnetic order."}, "notes": ["The moments are spins alone, and a site's is that within a sphere whose radius is about 0.4 of its atom's shortest bond.", "A label such as S1 counts that element's sites, in the structure's order.", "The values with spin–orbit coupling rest on a further run, with no atom moved and the spins started along c. All the others leave it out. A small change in an actinide's spin doesn't show that the coupling matters little.", "The polarisation is averaged over about 0.1 eV.", "A partly filled 5f shell has several states in r²SCAN, and a calculation can end in one that is up to 0.1 eV per atom above the lowest, with another gap and another ranking of the magnetic orders.", "The moments on uranium and plutonium are the spins alone, without the orbital moment, which opposes the spin and is usually as large or larger. The real moments on uranium and plutonium, and their order, may be quite different, or they may vanish. With five 5f electrons plutonium's real moment is about 1 μB at most, and with six it is zero, so a larger spin here doesn't mean a larger real moment.", "r²SCAN can give a metal moments that are too large, or that the real one lacks, and can choose the wrong order."], "caution": "Some of these results are doubtful; see the notes after them.", "values": {"magnetic_order": "ferromagnetic", "kind_of_order_is_decided_in_this_method": false, "net_moment_μB_per_formula_unit": 11.0, "magnetisation_T": 0.45, "site_moments_μB": {"U": 2.49, "Pu": 4.91, "S1": -0.04, "S2": -0.03}, "spin_polarisation_at_fermi_level_percent": 100, "whole_band_gap_of_the_insulating_spin_eV": 3.41, "with_spin_orbit": {"sizes_of_spin_moments_μB": {"U": 2.34, "Pu": 4.71}, "net_spin_moment_μB_per_formula_unit": 10.62}, "without_it_on_the_same_k_points": {"sizes_of_spin_moments_μB": {"U": 2.48, "Pu": 4.91}, "net_spin_moment_μB_per_formula_unit": 11.0}, "list_of_orders": [{"order": "parallel spins", "energy_meV_per_magnetic_atom": 0}, {"order": "spins opposed in none of the U–U pairs at 4.06 Å, none of the Pu–U pairs at 4.07 Å and 1/3 of the Pu–Pu pairs at 7.06 Å", "energy_meV_per_magnetic_atom": 4.6}, {"order": "spins opposed in half of the U–U pairs at 4.06 Å, 1/3 of the Pu–U pairs at 4.07 Å and half of the Pu–Pu pairs at 7.06 Å", "energy_meV_per_magnetic_atom": 5.7}, {"order": "spins opposed in all of the U–U pairs at 4.06 Å, 2/3 of the Pu–U pairs at 4.07 Å and all of the Pu–Pu pairs at 7.06 Å", "energy_meV_per_magnetic_atom": 36}, {"order": "Pu opposed to U (spins opposed in none of the U–U pairs at 4.06 Å, all of the Pu–U pairs at 4.07 Å and none of the Pu–Pu pairs at 7.06 Å)", "energy_meV_per_magnetic_atom": 62}]}, "structure": {"cell": {"a": 7.046, "b": 12.185, "c": 7.077, "beta": 109.47}, "sites": [["Na", "2a", 0, 0, 0], ["Na", "4g", 0, 0.3341, 0], ["U", "4h", 0, 0.1666, 0.5], ["Pu", "2d", 0, 0.5, 0.5], ["S", "4i", 0.2424, 0, 0.7341], ["S", "8j", 0.2448, 0.3323, 0.7341]], "relaxed_in": "r²SCAN", "starting_structure": "a calculated one from the Alexandria database"}, "ground_state": {"method": "r²SCAN", "program": "dft", "energy_above_hull_meV_per_atom": 0}, "notes_on_the_results": {"notes": ["By their coarse meshes of k-points, the list's energies can be several meV off.", "The magnetic order is undecided, since the lowest states are too close to rank with confidence. One of them has opposed spins and no net moment, and the values are for another.", "This is the lowest state found from 14 collinear starts. The list's distances and energies, per U or Pu atom, are from rougher runs with fewer k-points, on the structure relaxed from parallel spins. With the two compared states relaxed and with the full k-points, the best other state of short period lies 5.5 meV per U or Pu atom higher. An order that turns over less often, as with two layers up and two down, or unevenly, as with one spin in four, lies closer to parallel spins, at +2.8 meV per U or Pu atom with the full k-points, but isn't counted as the best other state. The gap depends on the order: in r²SCAN and on the same k-points, another state, with opposed spins and no net moment, has a gap of 0.26 eV. The list leaves out further states, from +12.5 up.", "It is a half-metal, with its gap in the minority spin. r²SCAN puts the filled 5f levels of uranium and plutonium too high and the empty ones too low, which can close a gap, and then makes its magnetic order and spin polarisation unreliable.", "The ground state's bands, in r²SCAN, touch or overlap only slightly, and that functional can close a real gap.", "Spin–orbit coupling takes the ground state's density of states at the Fermi level from 0.17 to 0.20 per eV per atom."]}}